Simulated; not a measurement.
{"formula": "KHg(SCN)3", "space_group": "P2_1/m", "property": "band gap under pressure", "method": {"name": "r²SCAN, from cells of slightly less and more volume with the shape and atoms relaxed, at 0 K", "program": "dft", "known_error": "In our tests of r²SCAN on nine mostly stiff crystals without moments, the gap's dE/d ln V was on average 1.0 eV from the measured one and its dE/dP 7 meV per GPa, though a soft crystal's error per GPa can be many times that."}, "notes": ["The slopes leave out spin–orbit coupling, which can change them.", "The remaining notes are on the crystal's structure and ground state.", "The gap in r²SCAN is typically 20 to 30% too narrow, by our tests."], "caution": "Some of these results are doubtful; see the notes after them.", "values": {"gap_slope_with_pressure_meV_per_GPa": -85.0, "gap_slope_with_log_volume_eV": 1.06, "least_direct_gap_slope_with_log_volume_eV": 0.91, "hydrostatic_bulk_modulus_GPa": 12.5}, "structure": {"cell": {"a": 11.028, "b": 4.073, "c": 11.386, "beta": 115.49}, "sites": [["K", "2e", 0.2118, 0.25, 0.0957], ["Hg", "2e", 0.7753, 0.25, 0.3559], ["C", "2e", 0.4744, 0.25, 0.8559], ["C", "2e", 0.704, 0.25, 0.599], ["C", "2e", 0.9672, 0.25, 0.2146], ["N", "2e", 0.5874, 0.25, 0.8758], ["N", "2e", 0.7665, 0.25, 0.7118], ["N", "2e", 0.9405, 0.25, 0.1037], ["S", "2e", 0.0073, 0.25, 0.3726], ["S", "2e", 0.3145, 0.25, 0.829], ["S", "2e", 0.6063, 0.25, 0.4404]], "relaxed_in": "r²SCAN", "starting_structure": "a measured one from the Crystallography Open Database"}, "ground_state": {"method": "r²SCAN", "program": "dft", "energy_above_hull_meV_per_atom": 247, "band_gap_eV": 2.35, "band_gap_with_spin_orbit_eV": 2.35, "magnetic_order": "none"}, "notes_on_the_results": {"notes": ["With 2% less and more volume (steps of 0.02 in ln V), and the shape and atoms relaxed, the pressure changes by +0.27 and −0.23 GPa, which is a bulk modulus of 12.5 GPa. Each 1% of volume changes a by 0.40%, b by 0.36% and c by 0.26%, and the angles too.", "The r²SCAN gap changes by −19 meV when squeezed and by +24 meV when stretched, so dE/d ln V is 1.06 eV and dE/dP is −85.0 meV per GPa.", "The least direct gap changes by −17 meV when squeezed and by +19 meV when stretched, so its dE/d ln V is 0.91 eV and its dE/dP is −72.8 meV per GPa.", "A slope of under 1 eV in the volume is within the method's error, so even its sign is unsure."]}, "run_times": {"this_property": ["r²SCAN relaxation in a fixed cell, 9 runs (22 atoms, 80 k-points): from 15 s (3 steps) to 45 s (6 steps) on 16 vCPUs, summing to 3.9 min.", "r²SCAN single point with band energies, 3 runs (22 atoms, 24 k-points): from 6 s (bands at 32 k-points) to 13 s (bands at 33 k-points) on 16 vCPUs, summing to 29 s.", "Together these used 70 vCPU-minutes."]}}